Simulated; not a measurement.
{"formula": "Ag6HfF12", "space_group": "R-3", "property": "relaxed structure and formation energy", "method": {"name": "r²SCAN", "program": "dft", "known_error": "On oxides and halides in our tests, it missed measured formation enthalpies by 0.07 eV per atom and volumes by 1% on average. Its competing phases and elements may have used one too. Put on one zero, their energies agreed within 0.13 meV per atom in nine of ten, but about one magnetic run in fifty ended in another state."}, "notes": ["A learned potential took the relaxation's first steps, and DFT finished it. No distortion of lower symmetry was looked for, except any that an order of spins or orbitals brings, so the crystal may be unstable against one.", "The values with spin–orbit coupling rest on a further run, with no atom moved and the spins started along c. All the others leave it out.", "The hull is built from a list of measured and predicted phases of these elements, in the same method. Most of those were relaxed by a learned potential and then loosely by DFT, which in a few left the potential's cell as it was.", "In our tests the cohesive energies of 22 transition metals missed by 0.4 eV per atom on average, and a compound carries its elements' errors in proportion.", "The states at the Fermi level are averaged over about 0.1 eV.", "A label such as F1 counts that element's sites, in the structure's order.", "The formation energy is relative to fcc Ag, hcp Hf and F₂ molecules.", "Our list of phases has no other structure of this formula, so none was compared.", "Without a U, r²SCAN can turn an insulating oxide or halide with moments into a metal.", "r²SCAN can give a metal moments that are too large, or that the real one lacks, and can choose the wrong order."], "values": {"formation_energy_eV_per_atom": -1.972, "energy_above_hull_meV_per_atom": 28, "cohesive_energy_eV_per_atom": 3.77, "band_gap_eV": 0.0, "states_at_fermi_level_per_eV_per_atom": 0.46, "unenhanced_sommerfeld_coefficient_mJ_per_K2_per_mol_of_atoms": 1.08, "density_g_per_cm3": 6.03, "volume_Å3_per_atom": 15.28, "magnetic_order": "ferromagnetic", "kind_of_order_is_decided_in_this_method": true, "net_moment_μB_per_formula_unit": 2.0, "formation_energy_with_spin_orbit_eV_per_atom": -1.971, "band_gap_with_spin_orbit_eV": 0.0, "states_at_fermi_level_with_spin_orbit_per_eV_per_atom": 0.45, "dimensions_of_bonding": 3, "is_polar": false, "nearest_neighbours_Å": {"Hf–F": 2.0, "Ag–F": 2.2}, "neighbours": {"Ag": "7 F at 2.20 to 2.81 Å", "Hf": "6 F at 2.00 Å [HfF₆ octahedron]", "F1": "4 Ag at 2.20 to 2.49 Å", "F2": "1 Hf at 2.00 Å and 3 Ag (1 at 2.42, 1 at 2.72 and 1 at 2.81 Å)"}, "shortest_distances_of_other_pairs_Å": {"Ag–Ag": 3.65, "Ag–Hf": 3.82}, "lowest_mixture_of_other_formulas": [{"formula": "Ag2HfF6", "space_group": "C2/c", "share_of_atoms": 0.474, "formation_energy_eV_per_atom": -2.814, "structure_is_by_analogy": true}, {"formula": "Ag3F4", "space_group": "I-42d", "share_of_atoms": 0.368, "formation_energy_eV_per_atom": -1.241, "structure_is_by_analogy": true}, {"formula": "AgF2", "space_group": "Pbca", "share_of_atoms": 0.158, "formation_energy_eV_per_atom": -1.328, "structure_is_from": "the Materials Project"}], "energy_above_that_mixture_meV_per_atom": 28}, "structure": {"cell": {"a": 10.19, "c": 9.684}, "sites": [["Ag", "18f", 0.0374, 0.2461, 0.6449], ["Hf", "3a", 0, 0, 0], ["F", "18f", 0.0172, 0.2312, 0.3974], ["F", "18f", 0.049, 0.1815, 0.8838]], "relaxed_in": "r²SCAN", "before_relaxation": {"source": "a calculated one from the Alexandria database", "space_group": "R-3", "cell": {"a": 10.45, "c": 9.808}, "sites": [["Ag", "18f", 0.0353, 0.2453, 0.6452], ["Hf", "3a", 0, 0, 0], ["F", "18f", 0.0133, 0.2293, 0.3966], ["F", "18f", 0.0371, 0.1737, 0.8835]]}}, "notes_on_the_results": {"notes": ["Through its 7 F, Ag shares edges with 8 Ag and 1 Hf, and corners with 2 Ag and 1 Hf. Through its 6 F, Hf shares edges with 6 Ag, and corners with 6 Ag.", "Its Fermi level lies about 0.3 eV below a gap of about 1.7 eV, with 2 holes between them for every 19 atoms."]}, "run_times": {"relaxation_and_ground_state": ["The learned potential PET-MAD, first guess at the structure, which DFT may not use (19 atoms): 21 s on 4 vCPUs (AMD EPYC).", "r²SCAN single point, 2 runs (19 atoms): 16 s (100 k-points, light settings) and 21 s (54 k-points, spin-polarised) on 4 vCPUs (AMD EPYC).", "r²SCAN single point, 11 runs (spin-polarised): from 8 s (19 atoms, 100 k-points, light settings) to 50 s (38 atoms, 162 k-points) on 16 vCPUs, summing to 4.0 min.", "r²SCAN relaxation (19 atoms, 162 k-points, spin-polarised, 7 steps): 34 s on 16 vCPUs (AMD EPYC).", "r²SCAN single point (19 atoms, 100 k-points, spin-polarised, light settings): 35 s on 16 vCPUs (AMD EPYC).", "r²SCAN single point with band energies, 2 runs (19 atoms, 324 k-points, spin-polarised): 27 s (bands at 3 k-points) and 39 s (bands at 138 k-points) on 16 vCPUs (AMD EPYC).", "r²SCAN single point with density of states (19 atoms, 81 k-points, 648-point k-mesh for the density of states, spin-polarised): 23 s on 16 vCPUs (AMD EPYC).", "r²SCAN+SOC single point with density of states (19 atoms, 81 k-points, 648-point k-mesh for the density of states): 5.2 min on 16 vCPUs (AMD EPYC).", "Together these used 3.2 vCPU-hours."]}}